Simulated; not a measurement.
{"formula": "Ti6RhPd", "space_group": "Cmmm", "property": "relaxed structure and formation energy", "method": {"name": "r²SCAN", "program": "dft", "known_error": "On alloys and other crystals with few anions or none in our tests, it missed measured formation enthalpies by 0.05 eV per atom and volumes by 1.5% on average. Its competing phases and elements may have used any of our builds. Put on one zero, their energies agreed within 0.13 meV per atom in nine of ten, but about one magnetic run in fifty ended in another state."}, "notes": ["A learned potential took the relaxation's first steps, and DFT finished it. No distortion of lower symmetry was looked for, except any that an order of spins or orbitals brings, so the crystal may be unstable against one.", "The hull is built from a list of measured and predicted phases of these elements, in the same method. Most of those were relaxed by a learned potential and then loosely by DFT, which in a few left the potential's cell as it was.", "In our tests the cohesive energies of 22 transition metals missed by 0.4 eV per atom on average, and a compound carries its elements' errors in proportion.", "The states at the Fermi level are averaged over about 0.1 eV.", "A label such as Ti1 counts that element's sites, in the structure's order.", "The formation energy is relative to ω-Ti (lower in r²SCAN than its usual form), fcc Rh and fcc Pd (ferromagnetic in r²SCAN, unlike the real metal; the moments lower that metal by about 10 meV per Pd atom).", "Our list of phases has no other structure of this formula, so none was compared.", "r²SCAN can give a metal moments that are too large, or that the real one lacks, and can choose the wrong order."], "caution": "Some of these results are doubtful; see the notes after them.", "values": {"formation_energy_eV_per_atom": -0.346, "energy_above_hull_meV_per_atom": 75, "cohesive_energy_eV_per_atom": 5.05, "band_gap_eV": 0.0, "states_at_fermi_level_per_eV_per_atom": 0.84, "unenhanced_sommerfeld_coefficient_mJ_per_K2_per_mol_of_atoms": 1.97, "density_g_per_cm3": 6.44, "volume_Å3_per_atom": 16.01, "magnetic_order": "antiferromagnetic", "kind_of_order_is_decided_in_this_method": true, "net_moment_μB_per_formula_unit": 0.0, "dimensions_of_bonding": 3, "is_polar": false, "nearest_neighbours_Å": {"Ti–Rh": 2.68, "Ti–Ti": 2.73, "Ti–Pd": 2.77}, "neighbours": {"Ti1": "10 Ti (4 at 2.73, 4 at 3.16 and 2 at 3.22 Å), 2 Rh at 2.77 Å and 2 Pd at 2.77 Å", "Ti2": "2 Rh at 2.68 Å, 10 Ti at 2.75 to 3.38 Å and 2 Pd at 2.78 Å", "Ti3": "10 Ti (8 at 2.73 to 2.80 and 2 at 3.22 Å), 2 Pd at 3.14 Å and 2 Rh at 3.17 Å", "Rh": "12 Ti (4 at 2.68, 4 at 2.77 and 4 at 3.17 Å) and 2 Pd at 3.22 Å", "Pd": "12 Ti (4 at 2.77, 4 at 2.78 and 4 at 3.14 Å) and 2 Rh at 3.22 Å"}, "lowest_mixture_of_other_formulas": [{"formula": "Ti3Pd", "space_group": "Pm-3n", "share_of_atoms": 0.5, "formation_energy_eV_per_atom": -0.342, "structure_is_from": "the Materials Project"}, {"formula": "Ti2Rh", "space_group": "I4/mmm", "share_of_atoms": 0.375, "formation_energy_eV_per_atom": -0.667, "structure_is_from": "the Materials Project"}, {"formula": "Ti", "share_of_atoms": 0.125}], "energy_above_that_mixture_meV_per_atom": 75}, "structure": {"cell": {"a": 6.437, "b": 9.025, "c": 4.408}, "sites": [["Ti", "4e", 0.25, 0.25, 0], ["Ti", "4h", 0.2373, 0, 0.5], ["Ti", "4j", 0, 0.2528, 0.5], ["Rh", "2a", 0, 0, 0], ["Pd", "2b", 0.5, 0, 0]], "relaxed_in": "r²SCAN", "before_relaxation": {"source": "a calculated one from the Alexandria database", "space_group": "Cmmm", "cell": {"a": 6.25, "b": 9.023, "c": 4.518}, "sites": [["Ti", "4e", 0.25, 0.25, 0], ["Ti", "4h", 0.2378, 0, 0.5], ["Ti", "4j", 0, 0.2507, 0.5], ["Rh", "2a", 0, 0, 0], ["Pd", "2b", 0.5, 0, 0]]}}, "notes_on_the_results": {"notes": ["Against the structure on which the magnetic orders were first compared, the lowest one's relaxation strains the crystal by up to 1.9%."]}, "run_times": {"relaxation_and_ground_state": ["The learned potential PET-MAD, first guess at the structure, which DFT may not use (8 atoms): 10 s on 4 vCPUs (Intel Xeon).", "r²SCAN single point, 10 runs (8 atoms): from 12 s (72 k-points, spin-polarised) to 71 s (360 k-points, spin-polarised, light settings) on 4 vCPUs (Intel Xeon), summing to 6.3 min.", "r²SCAN single point, 20 runs (spin-polarised): from 11 s (8 atoms, 360 k-points, light settings) to 58 s (16 atoms, 192 k-points, light settings) on 16 vCPUs, summing to 10 min.", "r²SCAN relaxation, 3 runs (spin-polarised): from 28 s (8 atoms, 288 k-points, 8 steps) to 56 s (16 atoms, 192 k-points, 6 steps) on 16 vCPUs (Intel Xeon), summing to 2.0 min.", "r²SCAN single point (8 atoms, 360 k-points, spin-polarised, light settings): 4.0 min on 4 vCPUs (Intel Xeon).", "r²SCAN single point (8 atoms, 360 k-points, spin-polarised, light settings): 78 s on 16 vCPUs (Intel Xeon).", "r²SCAN single point with band energies (8 atoms, 672 k-points, bands at 275 k-points, spin-polarised): 47 s on 16 vCPUs (Intel Xeon).", "Together these used 4.5 vCPU-hours."]}}